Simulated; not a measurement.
{"material": "amorphous Ho₀.₇Ga₀.₃O₁.₅ on 4H-SiC", "family": "amorphous insulators on GaN and silicon carbide", "design": {"channel": "4H-SiC", "host": "Ho", "guest": "Ga", "share": 0.3, "nitrogen": 0}, "what": "one cell of amorphous Ho₀.₇Ga₀.₃O₁.₅", "formula": "Ga12Ho28O60", "method": "Quenched from the melt with the learned potential PET-MAD, which also gave the vibrations, and relaxed with its cell in r²SCAN (our DFT code). The gap with vibrations is from one snapshot, so its difference from the gap at rest is noisy. A gap is at Γ. It passes over one filled level for every 20 anions, and up to as many empty ones that are spread over fewer than ten atoms. The optical permittivity is from r²SCAN in VASP.", "check_against_measurements": {"summary": "Barriers for holes were compared with 18 photoemission values from three groups, mostly of simple oxides on GaN. A change of insulator within one group's values was 0.63 eV off, against 1.03 eV for predicting no change, but among the metal oxides alone it was hardly better than predicting no change. Barriers for electrons failed the same check (1.6 eV off, no better than no change), and oxynitrides, the interface's own dipole and the other properties are unchecked.", "properties": {"barrier for holes": {"bar": "missed, with an error in a change of 0.63 eV, where 0.5 was allowed and predicting no change gives 1.03", "least_change_taken_as_resolved": "0.65 eV"}}, "failed": {"barrier for electrons": "an error in a change of 1.63 eV, against a bar of 0.50 and 1.60 for predicting no change"}}, "known_limit": "Against 12 measured cases on GaN and SiC, ten of this method's conduction edges were within about 0.8 eV, as often high as low. MgO's was about 3 eV too low, and that of an oxide of Al and Ti 1.5 eV too high. So a change in the barrier for electrons between insulators was no better than predicting none. Where our DFT code holds a lanthanide's 4f shell in the core, it uses pslibrary's PAW files with an added f projector. That projector was set by agreement with VASP, so a repeat in VASP isn't wholly independent.", "caveats": ["The learned potential treated Ho as Y. DFT has Ho with its 4f shell in the core, so the edges leave out any 4f levels.", "By our own rule, a cell is partly crystallised if its cations' strongest Bragg peak is over half a perfect crystal's. Glassy ones have 0.15 to 0.4 of it, and some lie between.", "The hybrid's gaps of these glasses can miss those of real films by about 2 eV either way. Silica's is 9.9 eV against a measured 8.9 (Afanas'ev and Stesmans, 2000), and MgO's barriers on GaN are 2.3 eV for holes and 0.1 for electrons, against a measured 1.2 and 2.8 (Supardan and colleagues, 2019)."], "quench_ps": 13.8, "partly_crystallised": false, "density_g_cm3": 7.328, "optical_permittivity_zz": 3.562, "gap_ev": {"r2scan": 3.61, "hse06": 4.647, "dielectric_dependent_pbe0": 5.667, "dielectric_dependent_pbe0_with_vibrations": 5.464}, "cations": {"Ga": {"anions_around": 4.167, "median_bond_angstrom": 1.858}, "Ho": {"anions_around": 6.25, "median_bond_angstrom": 2.271}}, "largest_force_left_ev_angstrom": 0.03, "structure_from_learned_potential": {"lattice_angstrom": [[11.431, 0.0, 0.0], [0.0, 11.431, 0.0], [0.0, 0.0, 11.431]], "sites_fractional": [["Ga", 0.6594, 0.5703, 0.8804], ["O", 0.6596, 0.2952, 0.8267], ["O", 0.2949, 0.5008, 0.4815], ["Ho", 0.429, 0.0148, 0.8504], ["Ga", 0.6297, 0.3739, 0.6872], ["Ho", 0.4889, 0.4961, 0.1408], ["Ho", 0.4642, 0.4007, 0.4789], ["Ho", 0.653, 0.6572, 0.3766], ["O", 0.3114, 0.562, 0.7918], ["O", 0.805, 0.8665, 0.63], ["O", 0.4405, 0.2039, 0.9047], ["Ho", 0.9538, 0.1362, 0.6505], ["O", 0.0647, 0.5396, 0.1628], ["Ho", 0.8017, 0.2952, 0.4465], ["O", 0.134, 0.1872, 0.5855], ["Ho", 0.4042, 0.3872, 0.8495], ["Ho", 0.6099, 0.1996, 0.9908], ["O", 0.2082, 0.0786, 0.2524], ["Ga", 0.0031, 0.443, 0.2718], ["Ho", 0.1793, 0.3411, 0.4799], ["O", 0.5586, 0.7215, 0.5291], ["O", 0.2438, 0.0237, 0.7732], ["Ho", 0.3955, 0.8805, 0.1218], ["O", 0.4695, 0.3952, 0.671], ["Ho", 0.1794, 0.8769, 0.9232], ["Ga", 0.1904, 0.0402, 0.6241], ["O", 0.6105, 0.7207, 0.8357], ["O", 0.0468, 0.9544, 0.6133], ["Ho", 0.1868, 0.1562, 0.9294], ["Ga", 0.1176, 0.6986, 0.1505], ["Ga", 0.09, 0.3631, 0.7664], ["O", 0.3365, 0.4505, 0.0375], ["Ho", 0.3414, 0.6593, 0.3481], ["O", 0.8221, 0.115, 0.5106], ["Ga", 0.9569, 0.8118, 0.6787], ["Ga", 0.6316, 0.8448, 0.9387], ["O", 0.5867, 0.8136, 0.0894], ["Ho", 0.8505, 0.3291, 0.8517], ["O", 0.3853, 0.6645, 0.1498], ["O", 0.8449, 0.9753, 0.1423], ["Ho", 0.7808, 0.7914, 0.142], ["O", 0.4886, 0.0338, 0.2158], ["O", 0.5239, 0.5245, 0.9472], ["O", 0.5036, 0.5292, 0.3371], ["O", 0.3519, 0.2616, 0.4262], ["Ho", 0.1512, 0.4505, 0.0119], ["Ho", 0.2273, 0.6027, 0.6318], ["O", 0.7064, 0.8515, 0.3204], ["O", 0.1297, 0.3422, 0.2994], ["O", 0.816, 0.0815, 0.7689], ["O", 0.95, 0.4302, 0.4222], ["O", 0.0051, 0.4641, 0.8675], ["Ho", 0.1221, 0.8333, 0.4585], ["O", 0.5256, 0.9476, 0.6961], ["O", 0.2918, 0.744, 0.5236], ["Ho", 0.3634, 0.0883, 0.3596], ["Ga", 0.1257, 0.2087, 0.2134], ["O", 0.2223, 0.3339, 0.8492], ["O", 0.1066, 0.4466, 0.6316], ["O", 0.9889, 0.9136, 0.3493], ["O", 0.3775, 0.8312, 0.9179], ["O", 0.6141, 0.0084, 0.9304], ["O", 0.9714, 0.7613, 0.1054], ["O", 0.7956, 0.8203, 0.9499], ["O", 0.6983, 0.5132, 0.7327], ["O", 0.3034, 0.0236, 0.003], ["Ho", 0.6918, 0.0182, 0.6337], ["O", 0.0511, 0.7026, 0.5859], ["Ga", 0.5664, 0.9334, 0.3156], ["Ga", 0.8513, 0.2162, 0.1624], ["O", 0.6427, 0.3348, 0.5302], ["Ho", 0.8665, 0.0039, 0.94], ["O", 0.0536, 0.0185, 0.9842], ["Ho", 0.4394, 0.8672, 0.5452], ["O", 0.2764, 0.9831, 0.501], ["O", 0.8744, 0.3344, 0.6484], ["O", 0.9779, 0.1436, 0.2332], ["Ho", 0.922, 0.5301, 0.5971], ["O", 0.0164, 0.8301, 0.8291], ["O", 0.8796, 0.664, 0.7361], ["Ho", 0.3623, 0.6481, 0.9492], ["O", 0.1991, 0.8437, 0.1166], ["O", 0.1629, 0.7122, 0.3099], ["O", 0.1562, 0.6588, 0.979], ["O", 0.1259, 0.2695, 0.0677], ["Ho", 0.0515, 0.9577, 0.1741], ["O", 0.8138, 0.1981, 0.0061], ["O", 0.7737, 0.604, 0.5045], ["Ga", 0.7578, 0.4685, 0.1176], ["O", 0.5555, 0.009, 0.4601], ["O", 0.0172, 0.2244, 0.814], ["Ho", 0.8315, 0.0138, 0.3394], ["O", 0.4341, 0.8345, 0.3323], ["O", 0.881, 0.3801, 0.1775], ["O", 0.6327, 0.3645, 0.1067], ["Ho", 0.6984, 0.7045, 0.6582], ["O", 0.7917, 0.5257, 0.9663], ["O", 0.7549, 0.1915, 0.2885], ["Ho", 0.9506, 0.668, 0.9169], ["O", 0.7212, 0.6004, 0.2004]]}, "structure_after_r2scan": {"lattice_angstrom": [[11.375, 0.016, -0.12], [0.016, 11.199, 0.02], [-0.12, 0.02, 11.412]], "sites_fractional": [["Ga", 0.6581, 0.5697, 0.8798], ["O", 0.6627, 0.2914, 0.8256], ["O", 0.2959, 0.501, 0.4826], ["Ho", 0.4269, 0.0148, 0.8488], ["Ga", 0.6296, 0.3703, 0.686], ["Ho", 0.4895, 0.4948, 0.143], ["Ho", 0.4618, 0.3978, 0.4809], ["Ho", 0.6528, 0.6548, 0.3746], ["O", 0.3129, 0.5646, 0.7931], ["O", 0.8007, 0.8665, 0.6215], ["O", 0.4412, 0.204, 0.9021], ["Ho", 0.9522, 0.1374, 0.6527], ["O", 0.0577, 0.5393, 0.154], ["Ho", 0.8006, 0.2978, 0.4431], ["O", 0.132, 0.1932, 0.5916], ["Ho", 0.4044, 0.3893, 0.85], ["Ho", 0.6132, 0.198, 0.9864], ["O", 0.2094, 0.076, 0.2517], ["Ga", 0.0051, 0.4434, 0.2704], ["Ho", 0.1756, 0.344, 0.4785], ["O", 0.5579, 0.7182, 0.5244], ["O", 0.2395, 0.022, 0.7759], ["Ho", 0.3963, 0.8837, 0.1222], ["O", 0.4688, 0.3947, 0.672], ["Ho", 0.1775, 0.8777, 0.9271], ["Ga", 0.1894, 0.0424, 0.6246], ["O", 0.6119, 0.7217, 0.8287], ["O", 0.0449, 0.9558, 0.6092], ["Ho", 0.1877, 0.157, 0.9312], ["Ga", 0.1174, 0.6987, 0.1513], ["Ga", 0.0901, 0.3612, 0.7632], ["O", 0.3366, 0.4504, 0.038], ["Ho", 0.3435, 0.6596, 0.3495], ["O", 0.8219, 0.1175, 0.5109], ["Ga", 0.9557, 0.8154, 0.6768], ["Ga", 0.63, 0.8437, 0.936], ["O", 0.587, 0.8145, 0.0872], ["Ho", 0.8525, 0.3312, 0.8528], ["O", 0.3871, 0.6656, 0.1527], ["O", 0.8442, 0.9803, 0.1436], ["Ho", 0.7805, 0.7933, 0.1429], ["O", 0.4878, 0.038, 0.2162], ["O", 0.5237, 0.5276, 0.9498], ["O", 0.5037, 0.5258, 0.3381], ["O", 0.3474, 0.2593, 0.4298], ["Ho", 0.151, 0.452, 0.0076], ["Ho", 0.2303, 0.6026, 0.6313], ["O", 0.7064, 0.8513, 0.32], ["O", 0.1393, 0.3491, 0.2943], ["O", 0.8172, 0.0776, 0.7682], ["O", 0.9612, 0.4253, 0.4245], ["O", 0.0053, 0.4674, 0.8627], ["Ho", 0.1238, 0.8317, 0.4594], ["O", 0.5244, 0.9489, 0.6954], ["O", 0.2936, 0.7442, 0.5231], ["Ho", 0.3633, 0.0865, 0.3603], ["Ga", 0.1277, 0.2107, 0.213], ["O", 0.2231, 0.3352, 0.8503], ["O", 0.1095, 0.4488, 0.631], ["O", 0.9885, 0.9062, 0.3474], ["O", 0.377, 0.8328, 0.9191], ["O", 0.6129, 0.0087, 0.9271], ["O", 0.9718, 0.7669, 0.103], ["O", 0.7945, 0.8171, 0.952], ["O", 0.6991, 0.5116, 0.7337], ["O", 0.3058, 0.0242, 0.0045], ["Ho", 0.6894, 0.0215, 0.6325], ["O", 0.0535, 0.7032, 0.5868], ["Ga", 0.5671, 0.9367, 0.317], ["Ga", 0.8498, 0.2084, 0.1638], ["O", 0.6418, 0.3276, 0.5303], ["Ho", 0.871, 0.0006, 0.9382], ["O", 0.0555, 0.0209, 0.989], ["Ho", 0.441, 0.8675, 0.5444], ["O", 0.2755, 0.9847, 0.5026], ["O", 0.8768, 0.3353, 0.6496], ["O", 0.981, 0.1444, 0.2408], ["Ho", 0.9253, 0.5286, 0.5989], ["O", 0.0082, 0.8398, 0.8315], ["O", 0.8806, 0.6656, 0.7332], ["Ho", 0.3611, 0.6488, 0.9528], ["O", 0.2006, 0.8444, 0.1196], ["O", 0.1624, 0.7059, 0.3119], ["O", 0.1555, 0.6623, 0.9758], ["O", 0.1234, 0.2711, 0.0663], ["Ho", 0.0508, 0.9583, 0.1762], ["O", 0.8167, 0.1978, 0.0046], ["O", 0.772, 0.5934, 0.5026], ["Ga", 0.7566, 0.4662, 0.117], ["O", 0.5564, 0.0103, 0.4624], ["O", 0.0164, 0.2232, 0.8174], ["Ho", 0.8333, 0.0101, 0.3452], ["O", 0.4303, 0.8402, 0.3339], ["O", 0.8763, 0.377, 0.1866], ["O", 0.6309, 0.3614, 0.1046], ["Ho", 0.6985, 0.7012, 0.6551], ["O", 0.7932, 0.5231, 0.9661], ["O", 0.7544, 0.1864, 0.29], ["Ho", 0.9484, 0.6702, 0.9173], ["O", 0.7175, 0.6006, 0.1987]]}, "run_times": ["r²SCAN and HSE06 on the channel's crystal in our DFT code (8 atoms): 8 s on 16 vCPUs (Intel Xeon).", "melt, quench and vibrations of the glass with PET-MAD, 6 runs (100 atoms): 2,254 to 2,942 s each on 4 vCPUs (AMD EPYC).", "r²SCAN relaxation of the glass in our DFT code, 6 runs (100 atoms): 134 to 312 s each on 16 vCPUs (AMD EPYC, Intel Xeon).", "levels of the glass in our DFT code, once with HSE06 and twice with dielectric-dependent PBE0, 6 runs (100 atoms): 242 to 301 s each on 16 vCPUs (AMD EPYC).", "melt and quench of the insulator on the channel with PET-MAD, 10 runs (280 atoms): 813 to 2,110 s each on 16 vCPUs (AMD EPYC, Intel Xeon).", "r²SCAN relaxation of the stack in our DFT code, 10 runs (376 atoms): 216 to 503 s each on 16 vCPUs (AMD EPYC, Intel Xeon)."]}